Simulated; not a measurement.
{"formula": "Li4Gd3Si4", "space_group": "Immm", "property": "relaxed structure and formation energy", "method": {"name": "r²SCAN", "program": "dft", "known_error": "On alloys and other crystals with few anions or none in our tests, it missed measured formation enthalpies by 0.05 eV per atom and volumes by 1.5% on average. Its competing phases and elements may have used any of our builds. Put on one zero, their energies agreed within 0.13 meV per atom in nine of ten, but about one magnetic run in fifty ended in another state."}, "notes": ["A learned potential took the relaxation's first steps, and DFT finished it. No distortion of lower symmetry was looked for, except any that an order of spins or orbitals brings, so the crystal may be unstable against one.", "The hull is built from a list of measured and predicted phases of these elements, in the same method. Most of those were relaxed by a learned potential and then loosely by DFT, which in a few left the potential's cell as it was.", "The states at the Fermi level are averaged over about 0.1 eV.", "A label such as Gd1 counts that element's sites, in the structure's order.", "The formation energy is relative to bcc Li, ferromagnetic hcp Gd and diamond Si.", "Our list of phases has no other structure of this formula, so none was compared.", "r²SCAN can choose the wrong magnetic order in a metal."], "caution": "Some of these results are doubtful; see the notes after them.", "values": {"formation_energy_eV_per_atom": -0.577, "energy_above_hull_meV_per_atom": 6, "cohesive_energy_eV_per_atom": 3.94, "band_gap_eV": 0.0, "states_at_fermi_level_per_eV_per_atom": 0.2, "unenhanced_sommerfeld_coefficient_mJ_per_K2_per_mol_of_atoms": 0.47, "density_g_per_cm3": 4.93, "volume_Å3_per_atom": 18.74, "magnetic_order": "antiferromagnetic", "kind_of_order_is_decided_in_this_method": false, "net_moment_μB_per_formula_unit": 0.0, "dimensions_of_bonding": 3, "is_polar": false, "nearest_neighbours_Å": {"Si–Si": 2.37, "Li–Li": 2.55, "Li–Si": 2.58, "Gd–Si": 3.04, "Li–Gd": 3.04}, "neighbours": {"Li": "1 Li at 2.55 Å, 4 Si (2 at 2.58, 1 at 2.61 and 1 at 2.64 Å) and 3 Gd (2 at 3.04 and 1 at 3.11 Å)", "Gd1": "6 Si at 3.04 Å, 8 Li at 3.52 Å and 4 Gd at 3.81 Å", "Gd2": "6 Li (4 at 3.04 and 2 at 3.11 Å), 8 Si (4 at 3.09, 2 at 3.12 and 2 at 3.53 Å) and 3 Gd (1 at 3.73 and 2 at 3.81 Å)", "Si1": "1 Si at 2.37 Å, 2 Li at 2.61 Å and 6 Gd (2 at 3.04 and 4 at 3.09 Å)", "Si2": "6 Li (4 at 2.58 and 2 at 2.64 Å) and 5 Gd (1 at 3.04, 2 at 3.12 and 2 at 3.53 Å)"}, "lowest_mixture_of_other_formulas": [{"formula": "Li2Gd2Si3", "space_group": "Cmcm", "share_of_atoms": 0.441, "formation_energy_eV_per_atom": -0.636, "structure_is_by_analogy": true}, {"formula": "LiGdSi", "space_group": "P-62m", "share_of_atoms": 0.441, "formation_energy_eV_per_atom": -0.614, "structure_is_by_analogy": true}, {"formula": "Li13Si4", "space_group": "Pbam", "share_of_atoms": 0.119, "formation_energy_eV_per_atom": -0.268, "structure_is_from": "the Materials Project"}], "energy_above_that_mixture_meV_per_atom": 6}, "structure": {"cell": {"a": 4.325, "b": 6.652, "c": 14.331}, "sites": [["Li", "8l", 0, 0.3084, 0.3282], ["Gd", "2a", 0, 0, 0], ["Gd", "4j", 0.5, 0, 0.3697], ["Si", "4h", 0, 0.1785, 0.5], ["Si", "4i", 0, 0, 0.2123]], "relaxed_in": "r²SCAN", "before_relaxation": {"source": "a guess, made by putting other elements into another crystal's structure, and relaxing or resizing it with learned potentials", "space_group": "Immm", "cell": {"a": 4.322, "b": 6.67, "c": 14.342}, "sites": [["Li", "8l", 0, 0.3092, 0.3291], ["Gd", "2a", 0, 0, 0], ["Gd", "4j", 0.5, 0, 0.3696], ["Si", "4h", 0, 0.1773, 0.5], ["Si", "4i", 0, 0, 0.2126]]}}, "notes_on_the_results": {"notes": ["The relaxed crystal is itself among the listed phases, one built by analogy with a form of Gd₃Ag₄Si₄.", "The magnetic order is undecided, since the lowest states are too close to rank with confidence.", "Its electrons could fill whole bands, but these overlap the next by at least 1.32 eV."]}, "run_times": {"relaxation_and_ground_state": ["The learned potential PET-OMat, first guess at the structure, which DFT may not use (11 atoms): 10 s on 4 vCPUs (AMD EPYC).", "r²SCAN single point, 4 runs (11 atoms, spin-polarised): from 6 s (48 k-points) to 11 s (160 k-points, light settings) on 4 vCPUs (AMD EPYC), summing to 33 s.", "r²SCAN single point, 15 runs (spin-polarised): from 5 s (22 atoms, 80 k-points, light settings) to 74 s (11 atoms, 480 k-points) on 16 vCPUs, summing to 3.8 min.", "r²SCAN relaxation, 2 runs (11 atoms, spin-polarised): 9 s (192 k-points, 5 steps) and 39 s (480 k-points, 4 steps) on 16 vCPUs.", "r²SCAN single point with band energies (22 atoms, 240 k-points, bands at 129 k-points, spin-polarised): 31 s on 16 vCPUs (AMD EPYC).", "Together these used 84 vCPU-minutes."]}}